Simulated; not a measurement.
{"formula": "PdCuAuIn", "space_group": "F-43m", "property": "optical response and colour of a metal", "method": {"name": "r²SCAN", "program": "dft", "known_error": "In our tests on 21 metals, its reflectance near 633 nm missed the measured one by 4 percentage points in the median, but by 19 to 28 in copper, TiN and AuAl₂, and in an earlier test by 38 in VN."}, "notes": ["The spectrum is that of independent particles, without local fields or spin–orbit coupling. The free electrons' damping isn't calculated, but taken as 0.1 eV. The transitions between bands are smeared by 0.1 eV, and their lifetimes, which would smooth peaks and dips, are left out.", "A reflectance is a flat surface's at normal incidence, and the colour is that of its mirror reflection in daylight. They and ε are means over polarisations. The film is free-standing and has that mean ε, and the sunlight is AM1.5G. The sphere is far smaller than the wavelength, and a value for a range is a mean over photon energy. The dip is the lowest clear local minimum from 390 to 750 nm, and its place is only rough.", "r²SCAN puts the filled d bands of Cu and Au too high, so any transitions from them begin too low, in a true metal by some tenths of an eV.", "The lowest plasmon is taken as the first energy at which ε₁ rises through zero with an ε₂ under 2, or under 5 if that zero is sharp."], "values": {"unscreened_plasma_energy_of_free_electrons_eV": 8.4, "lowest_plasmon_eV": null, "interband_onset_eV": null, "reflectance_percent": {"450 nm": 35, "550 nm": 62, "633 nm": 74, "650 nm": 80}, "permittivity_at_633_nm": {"ε1": -8.1, "ε2": 4.4}, "dip_in_reflectance": {"wavelength_nm": 420, "reflectance_percent": 26}, "interband_ε2": {"0.5 eV": 19, "0.75 eV": 4.7, "1 eV": 2.0, "1.25 eV": 1.1, "1.5 eV": 0.77, "2 eV": 4.1, "3 eV": 5.1, "5 eV": 5.3}, "plasmonic_quality_−ε1/ε2_at_633_nm": 1.8, "colour_CIELAB": {"L*": 83, "a*": 0, "b*": 26, "C*": 26}, "sunlight_absorbed_by_an_opaque_piece_percent": 23, "daylight_through_a_10_nm_film_percent": 54, "absorption_of_a_small_sphere_in_water_um2_per_um3": {"400 to 700 nm": 37, "700 to 1350 nm": 0.96}, "mean_interband_ε2_from_800_to_2500_nm": 3.7}, "structure": {"cell": {"a": 6.361}, "sites": [["Pd", "4a", 0, 0, 0], ["Cu", "4c", 0.25, 0.25, 0.25], ["Au", "4b", 0.5, 0.5, 0.5], ["In", "4d", 0.75, 0.75, 0.75]], "relaxed_in": "r²SCAN", "starting_structure": "a calculated one from the Alexandria database"}, "ground_state": {"method": "r²SCAN", "program": "dft", "energy_above_hull_meV_per_atom": 53, "magnetic_order": "none"}, "notes_on_the_results": {"notes": ["The mean ε₁ first rises through zero at 2.84 eV, but with an ε₂ of 4.7 that is too damped to count as a plasmon. With such a loss a zero counts only if its width is under a fifth of its energy, and this one's width is 0.88 eV. The mean ε has no plasmon up to 24 eV.", "Up to 8 eV, the mean ε₂ of the transitions between bands has a local peak of 9.5 at 3.7 eV. It is already over 1 at 0.3 eV, the lowest energy that is looked at, so no onset is given. But it falls under 1 higher up. Counting only energies below 5 eV, it stays there longest from 1.33 eV, and that stretch ends at 1.75 eV.", "Between 0.5 and 5 eV, a small sphere of it in water absorbs with its most prominent peak at 2.60 eV, where its cross-section for each volume is 56 μm² per μm³ and ε is −2.5 + 4.8i. By 5 eV that cross-section has risen further, to 80. The sphere's plasmon needs ε₁ near −3.5 and a small ε₂."]}, "run_times": {"this_property": ["r²SCAN single point with independent-particle optics (4 atoms, 1,024 k-points, 62 bands, k·p interpolation between the k-points): 72 s on 4 vCPUs (Intel Xeon)."]}}